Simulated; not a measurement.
{"formula": "Ba3Pb2(BO3)3Br", "space_group": "C222_1", "property": "refractive index and optical absorption", "method": {"name": "r²SCAN with spin–orbit coupling, by independent particles, with the shift that would give HSE06's gap without the coupling, and without excitons, local fields or phonons", "program": "dft", "known_error": "In our tests it missed 15 measured gaps of compounds of Tl, Pb or Bi by 0.4 eV on average, mostly too low, and eight refractive indices were 4% too high."}, "notes": ["Each transition is smeared by 0.1 eV, which limits how well an onset is placed.", "In our tests on five halides of Tl or Pb, HSE06's gap with the coupling was 0.4 to 1.0 eV narrower than the measured one.", "The remaining notes are on the crystal's structure and ground state.", "The gap in r²SCAN is typically 20 to 30% too narrow, by our tests.", "With spin–orbit coupling a gap in r²SCAN is usually too narrow, so it needn't be nearer the real one than the gap without."], "structure": {"cell": {"a": 10.576, "b": 14.161, "c": 8.139}, "sites": [["Ba", "4a", 0.2399, 0, 0], ["Ba", "4b", 0, 0.3481, 0.25], ["Ba", "4b", 0, 0.6485, 0.25], ["Pb", "8c", 0.1521, 0.1185, 0.4157], ["B", "4a", 0.619, 0, 0], ["B", "8c", 0.2121, 0.2179, 0.0422], ["O", "4a", 0.489, 0, 0], ["O", "8c", 0.139, 0.1622, 0.1439], ["O", "8c", 0.1636, 0.3033, 0.9892], ["O", "8c", 0.169, 0.3103, 0.4937], ["O", "8c", 0.1823, 0.4937, 0.8503], ["Br", "4b", 0, 0.9126, 0.25]], "relaxed_in": "r²SCAN", "starting_structure": "a calculated one from the Materials Project"}, "values": {"refractive_index_at_long_wavelengths": 1.94, "electronic_permittivity": 3.77, "refractive_index_at_589_nm": 2.0, "refractive_index_at_589_nm_by_polarisation": {"along a": 1.99, "along b": 1.99, "along c": 2.01}, "birefringence_at_long_wavelengths": 0.013, "birefringence_at_589_nm": 0.018, "abbe_number": 24, "onset_of_direct_absorption_at_1_per_μm_eV": 3.95, "onset_above_band_gap_eV": 0.24, "onset_of_direct_absorption_at_10_per_μm_eV": 4.31, "direct_absorption_at_589_nm_per_μm": 0, "efficiency_of_an_ideal_solar_cell_0.5_μm_thick_by_direct_absorption_percent": 0.1}, "ground_state": {"method": "r²SCAN", "program": "dft", "energy_above_hull_meV_per_atom": 0, "magnetic_order": "none"}, "notes_on_the_results": {"notes": ["Every transition is moved up by 0.57 eV, which without the coupling would make the least direct gap 4.31 eV, as in HSE06. The coupling narrows r²SCAN's least direct gap by 0.54 eV, to 3.20 eV, which the shift makes 3.76 eV. It narrows r²SCAN's band gap by 0.55 eV, and the same change turns the 4.27 eV in HSE06 into 3.71 eV.", "The polarisations' onsets lie close together: their spread, from where one reaches 1 per μm to where all do, is 0.05 eV.", "Up to 11 eV, the mean ε₂, smoothed, has peaks of 3.5 at 6.4 eV and 3.9 at 8.1 eV.", "Without the coupling, by the same functional and shift, absorption would reach 1 per μm at 4.44 eV, which is 0.17 eV above its band gap of 4.27 eV; the index at 589 nm would be 1.97; the Abbe number would be 27.5; a film's efficiency would be 0.0%."]}, "run_times": {"this_property": ["r²SCAN single point (36 atoms, 3×3×3 k-mesh): 58 s on 4 vCPUs (AMD EPYC).", "HSE06 single point with band energies (36 atoms, 3×3×3 k-mesh, bands at 6 k-points): 66 s on 32 vCPUs (AMD EPYC).", "r²SCAN+SOC single point with band energies (36 atoms, 3×3×3 k-mesh, with a search for the band edges over many further k-points): 92 s on 16 vCPUs (AMD EPYC).", "r²SCAN+SOC single point with independent-particle optics (36 atoms, 3×3×3 k-mesh, 9×9×9 k-mesh for the optics, 306 empty bands): 3.9 h on 32 vCPUs (AMD EPYC).", "r²SCAN single point with independent-particle optics, 2 runs (36 atoms, 153 empty bands): 13 min (36 k-points) and 14 min (3×3×3 k-mesh, 9×9×9 k-mesh for the optics) on 16 vCPUs (AMD EPYC).", "Together these used 134 vCPU-hours."]}}